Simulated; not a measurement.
{"formula": "Pu3BiH3", "space_group": "Pm-3n", "property": "Bader charges", "method": {"name": "r²SCAN, with Bader's analysis of the density", "program": "our DFT code", "known_error": "In our tests on over 100 crystals, our DFT code's and VASP's mean charges of an element differed by 0.01 e in the median, and by about 0.3 e at most, in perchlorates, where our DFT code's match a calculation with all the electrons."}, "notes": ["A Bader charge is not an oxidation state: in a salt it's usually smaller, and in an alloy it also counts how the atoms share the space.", "Our own script averages the atoms' charges, and gives any maximum of the density on a bond between two like atoms of a non-metal or metalloid to those atoms.", "Electrons between the atoms, as in an electride, count as an atom's unless the density has a maximum there.", "The values leave out spin–orbit coupling.", "The remaining notes are on the crystal's structure and ground state.", "A partly filled 5f shell has several states in r²SCAN, and a calculation can end in one that is up to 0.1 eV per atom above the lowest, with another gap and another ranking of the magnetic orders. In our tests, r²SCAN's volumes for metals with moments on plutonium ran from 6% too small to 10% too large.", "The ground state's moments on plutonium are the spins alone, without the orbital moments that spin–orbit coupling brings. The real moments on plutonium, and their order, may be quite different, and in many such metals they vanish.", "DFT can miss strong correlation in the 5f bands of plutonium, so the real states at the Fermi level may be quite different.", "r²SCAN can give a metal moments that are too large, or that the real one lacks, and can choose the wrong order."], "values": {"mean_charges_e": {"Pu": 1.12, "Bi": -1.42, "H": -0.65}, "mean_basin_volumes_Å3": {"Pu": 23.5, "Bi": 39.4, "H": 6.6}}, "structure": {"cell": {"a": 6.378}, "sites": [["Pu", "6c", 0.25, 0, 0.5], ["Bi", "2a", 0, 0, 0], ["H", "6d", 0.25, 0.5, 0]], "relaxed_in": "r²SCAN", "starting_structure": "a calculated one from the Alexandria database"}, "ground_state": {"method": "r²SCAN", "program": "our DFT code", "energy_above_hull_meV_per_atom": 30, "magnetic_order": "ferromagnetic"}, "run_times": {"this_property": ["Our DFT code, r²SCAN single point with Bader charges (14 atoms, 500 k-points, spin-polarised): 28 s on 16 vCPUs (AMD EPYC)."]}}